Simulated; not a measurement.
{"series": "Rh(CH2CHCH2)3* → Rh(CH2CHCH2)2(CH2CHCH)* + H*, on the clean faces of conductors", "what_changes": "the face", "about": "These values are gathered from the members' own records, and the series may have further members that aren't given here. A pair of members is compared in the methods that have both. The methods disagree on it if two put it in opposite orders, each by more than any stated margin, and it's otherwise too close to tell if one is within that margin. Signs are counted likewise. A percentage is null where the mean size is within the margin. Agreement between methods doesn't show that they're right.", "quantities": [{"quantity": "the reaction's energy, in eV", "methods_and_checks": ["Plane-wave PAW DFT. rev-vdW-DF2 made the structures and vibrations, from starts that learned potentials proposed, and r²SCAN+rVV10, optB88-vdW and RPBE are single points on those structures. optB88-vdW is close kin to rev-vdW-DF2, so their agreement shows little, and RPBE has no dispersion, so it binds large fragments too weakly. A star marks what is adsorbed. Each fragment is alone in its cell on a clean face, where a film that grows is crowded and rough. Energies are electronic, with no zero-point energy unless they say so. Against 9 binding energies of H, O and small molecules on Ru, Rh and Ir, derived from measurements, the mean absolute error was 0.33 eV (29% of the mean size) in rev-vdW-DF2, 0.49 (43%) in r²SCAN+rVV10, 0.33 (29%) in optB88-vdW and 0.29 (25%) in RPBE. In rev-vdW-DF2, all of them were too strong. RPBE's error is mostly that of NH₃ and two alkanes, which it binds too weakly or not at all. In rev-vdW-DF2, 7 differences between them of over 0.2 eV (0.61 on average) were 25% off, and 100% had the right sign. So rev-vdW-DF2 missed our pass mark (0.2 eV and 25%, with differences under 50% off and 85% right in sign). Trends between faces are barely tested. No measured case had a halogen, a precursor or a large ligand, or was on Mo or a compound. In all 26 whole reactions that were checked against tabulated enthalpies (of metal halides, carbonyls and RuO₄), all four methods put the way from the gaseous precursor to the film too far uphill, by a mean 1.6 to 1.9 eV a molecule (47% to 57% of the mean size). Their spread doesn't show this error, and how it's shared among the steps is unknown."], "members": [{"member": "MnP-type RhSi(011)", "note": "Rh(CH2CHCH2)3* is taken as it lands from the gas, with no full bond from its Rh to the slab. A form with one may be much lower, and may be the one in which it lands on another face.", "rev-vdW-DF2": -1.42, "r²SCAN+rVV10": -1.59, "optB88-vdW": -1.34, "RPBE": -0.37}, {"member": "Rh(100)", "note": "Rh(CH2CHCH2)3* is 0.22 eV higher in rev-vdW-DF2 in the lowest pose found with no bond past the usual limit. Rh(CH2CHCH2)2(CH2CHCH)* is 0.24 eV higher in rev-vdW-DF2 in the lowest pose found with no bond past the usual limit.", "rev-vdW-DF2": -0.49, "r²SCAN+rVV10": -0.62, "optB88-vdW": -0.44, "RPBE": -0.33}, {"member": "Rh(111)", "rev-vdW-DF2": -0.78, "r²SCAN+rVV10": -0.87, "optB88-vdW": -0.7, "RPBE": -0.73}, {"member": "Rh(211)", "rev-vdW-DF2": -0.57, "r²SCAN+rVV10": -0.64, "optB88-vdW": -0.45, "RPBE": -0.36}, {"member": "RhAl(110)", "note": "Rh(CH2CHCH2)3* is taken as it lands from the gas, with no full bond from its Rh to the slab. A form with one may be much lower, and may be the one in which it lands on another face.", "rev-vdW-DF2": -1.66, "r²SCAN+rVV10": -1.82, "optB88-vdW": -1.44, "RPBE": -0.46}], "agreement": {"margin": 0.05, "all methods but RPBE": {"on_each_member's_sign": {"agree": 5, "disagree": 0}, "on_each_pair's_order": {"agree": 9, "disagree": 0, "too_close_to_tell": 1}}, "all methods": {"on_each_member's_sign": {"agree": 5, "disagree": 0}, "on_each_pair's_order": {"agree": 5, "disagree": 2, "too_close_to_tell": 3}}, "r²SCAN+rVV10 against rev-vdW-DF2": {"on_each_member's_sign": {"agree": 5, "disagree": 0}, "on_each_pair's_order": {"agree": 9, "disagree": 0, "too_close_to_tell": 1}, "mean_difference": -0.124, "mean_absolute_difference_as_percent_of_the_mean_size": 12.6, "mean_absolute_difference_in_changes_between_members_as_percent_of_their_mean_size": 8.5}, "optB88-vdW against rev-vdW-DF2": {"on_each_member's_sign": {"agree": 5, "disagree": 0}, "on_each_pair's_order": {"agree": 9, "disagree": 0, "too_close_to_tell": 1}, "mean_difference": 0.11, "mean_absolute_difference_as_percent_of_the_mean_size": 11.2, "mean_absolute_difference_in_changes_between_members_as_percent_of_their_mean_size": 11.9}, "RPBE against rev-vdW-DF2": {"on_each_member's_sign": {"agree": 5, "disagree": 0}, "on_each_pair's_order": {"agree": 5, "disagree": 2, "too_close_to_tell": 3}, "mean_difference": 0.534, "mean_absolute_difference_as_percent_of_the_mean_size": 54.3, "mean_absolute_difference_in_changes_between_members_as_percent_of_their_mean_size": 100.0}}}, {"quantity": "the barrier, as the rise from the reactants to the highest of them, the top and the products, in eV", "methods_and_checks": ["Plane-wave PAW DFT. rev-vdW-DF2 made the structures and vibrations, from starts that learned potentials proposed, and r²SCAN+rVV10, optB88-vdW and RPBE are single points on those structures. optB88-vdW is close kin to rev-vdW-DF2, so their agreement shows little, and RPBE has no dispersion, so it binds large fragments too weakly. A star marks what is adsorbed. Each fragment is alone in its cell on a clean face, where a film that grows is crowded and rough. Energies are electronic, with no zero-point energy unless they say so. Against 15 barriers of small molecules on Ru, Rh, Ir and NiAl, derived from measurements (three are those of functionals that match molecular beams, one of them RPBE), the mean absolute error was 0.41 eV (46% of the mean size) in rev-vdW-DF2, 0.50 (55%) in r²SCAN+rVV10, 0.35 (39%) in optB88-vdW and 0.16 (18%) in RPBE. On average rev-vdW-DF2 put the 7 from the gas 0.56 eV (77%) too low, the 5 splittings on the surface 0.29 eV (31%) too low and the 3 recombinations 0.28 eV (22%) too high. In rev-vdW-DF2, 29 differences between them of over 0.2 eV (0.87 on average) were 58% off, and 86% had the right sign. So rev-vdW-DF2 missed our pass mark (0.2 eV and 25%, with differences under 50% off and 85% right in sign). RPBE met it. Trends between faces are barely tested. No measured case had a halogen, a precursor or a large ligand, or was on Mo or a silicide. In all 26 whole reactions that were checked against tabulated enthalpies (of metal halides, carbonyls and RuO₄), all four methods put the way from the gaseous precursor to the film too far uphill, by a mean 1.6 to 1.9 eV a molecule (47% to 57% of the mean size). Their spread doesn't show this error, and how it's shared among the steps is unknown."], "members": [{"member": "MnP-type RhSi(011)", "note": "Rh(CH2CHCH2)3* is taken as it lands from the gas, with no full bond from its Rh to the slab. A form with one may be much lower, and may be the one in which it lands on another face. ", "rev-vdW-DF2": 0.02, "r²SCAN+rVV10": 0.01, "optB88-vdW": 0.07, "RPBE": 0.43}, {"member": "Rh(100)", "note": "Rh(CH2CHCH2)3* is 0.22 eV higher in rev-vdW-DF2 in the lowest pose found with no bond past the usual limit. Rh(CH2CHCH2)2(CH2CHCH)* is 0.24 eV higher in rev-vdW-DF2 in the lowest pose found with no bond past the usual limit. On PET-MAD the molecule broke as it landed in 29 of 112 tries, so it probably also has a faster way to split than this one.", "rev-vdW-DF2": 0.24, "r²SCAN+rVV10": 0.24, "optB88-vdW": 0.27, "RPBE": 0.27}, {"member": "Rh(111)", "note": "On PET-MAD the molecule broke as it landed in 8 of 64 tries, so it probably also has a faster way to split than this one.", "rev-vdW-DF2": 0.2, "r²SCAN+rVV10": 0.2, "optB88-vdW": 0.23, "RPBE": 0.22}, {"member": "Rh(211)", "note": "On PET-MAD the molecule broke as it landed in 13 of 112 tries, so it probably also has a faster way to split than this one.", "rev-vdW-DF2": 0.48, "r²SCAN+rVV10": 0.53, "optB88-vdW": 0.54, "RPBE": 0.63}, {"member": "RhAl(110)", "note": "Rh(CH2CHCH2)3* is taken as it lands from the gas, with no full bond from its Rh to the slab. A form with one may be much lower, and may be the one in which it lands on another face. ", "rev-vdW-DF2": 0.57, "r²SCAN+rVV10": 0.59, "optB88-vdW": 0.61, "RPBE": 0.71}], "agreement": {"margin": 0.05, "all methods but RPBE": {"on_each_member's_sign": {"agree": 4, "disagree": 0, "too_close_to_tell": 1}, "on_each_pair's_order": {"agree": 9, "disagree": 0, "too_close_to_tell": 1}}, "all methods": {"on_each_member's_sign": {"agree": 4, "disagree": 0, "too_close_to_tell": 1}, "on_each_pair's_order": {"agree": 7, "disagree": 2, "too_close_to_tell": 1}}, "r²SCAN+rVV10 against rev-vdW-DF2": {"on_each_member's_sign": {"agree": 4, "disagree": 0, "too_close_to_tell": 1}, "on_each_pair's_order": {"agree": 9, "disagree": 0, "too_close_to_tell": 1}, "mean_difference": 0.012, "mean_absolute_difference_as_percent_of_the_mean_size": 5.3, "mean_absolute_difference_in_changes_between_members_as_percent_of_their_mean_size": 10.1}, "optB88-vdW against rev-vdW-DF2": {"on_each_member's_sign": {"agree": 4, "disagree": 0, "too_close_to_tell": 1}, "on_each_pair's_order": {"agree": 9, "disagree": 0, "too_close_to_tell": 1}, "mean_difference": 0.042, "mean_absolute_difference_as_percent_of_the_mean_size": 13.9, "mean_absolute_difference_in_changes_between_members_as_percent_of_their_mean_size": 5.8}, "RPBE against rev-vdW-DF2": {"on_each_member's_sign": {"agree": 4, "disagree": 0, "too_close_to_tell": 1}, "on_each_pair's_order": {"agree": 7, "disagree": 2, "too_close_to_tell": 1}, "mean_difference": 0.15, "mean_absolute_difference_as_percent_of_the_mean_size": 49.7, "mean_absolute_difference_in_changes_between_members_as_percent_of_their_mean_size": 65.2}}}]}